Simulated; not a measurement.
{"formula": "Ti3Ni2IrAl3", "space_group": "P-62m", "property": "Mössbauer parameters", "of": {"nucleus": "193Ir"}, "method": {"name": "r²SCAN", "program": "dft", "known_error": "These runs use the DFT code's usual PAW data, as the ground state did."}, "notes": ["The hyperfine field rests on the calculated magnetic order, leaves out its orbital and dipolar parts, which can be as large, and isn't given as a value. It has hardly been tested at this nucleus, and may be several times off.", "Spin–orbit coupling is left out, which can move the gradients at and beside Ir. In our tests it moved some heavy elements' by next to nothing, and Bi's in Bi₂Se₃ by over half.", "The gradients are those of the magnetic state, whose order, uneven filling of the orbitals or slight distortion can give a site a gradient or an asymmetry that the structure's symmetry forbids."], "caution": "The crystal's structure or ground state is in some doubt; see the notes after the results.", "structure": {"cell": {"a": 7.113, "c": 2.943}, "sites": [["Ti", "3f", 0.382, 0, 0], ["Ni", "2d", "1/3", "2/3", 0.5], ["Ir", "1a", 0, 0, 0], ["Al", "3g", 0.7075, 0, 0.5]], "relaxed_in": "r²SCAN", "starting_structure": "a calculated one from the Open Quantum Materials Database"}, "values": {"sites": {"Ir": {"isomer_shift_mm_per_s": 0.6, "quadrupole_splitting_mm_per_s": 4.25, "Vzz_1e21_V_per_m2": 27.5, "asymmetry": 0, "Vzz_axis": "along c", "contact_hyperfine_field_T": null}}}, "ground_state": {"method": "r²SCAN", "program": "dft", "energy_above_hull_meV_per_atom": 97, "magnetic_order": "ferromagnetic"}, "notes_on_the_results": {"notes": ["The parameters are for atoms at rest. Velocities are for the γ ray of 73 keV. The splitting has the sign of eQVzz, for the ground level's tabulated quadrupole moment Q of +751 mb (Stone, IAEA, INDC(NDS)-0833, 2021).", "At Ir the calculation gives a contact hyperfine field of −8.5 T, counted as positive along the crystal's net spin moment.", "By Löwdin's projections in the DFT code, Ir's d orbitals hold 8.11 electrons, and dxy + dx²−y² − (dxz + dyz)/2 − dz² is +0.10, with z along the axis of Vzz. These counts move charge from anions to cations, so they compare only between sites with like neighbours, and to about 0.03 electron. A positive imbalance makes Vzz more positive, but uneven p orbitals, which aren't counted, often outweigh it.", "The isomer shift is against Ir metal, from the density at the nucleus by a straight line that is fitted to the measured shifts of 7 sites. So few sites make the known error itself unsure, and five of them are complex ions, which we calculated in salts of our own choice.", "The remaining notes are on the crystal's structure and ground state.", "DFT often gives a metal weak moments that the real one lacks, so this one's may not be real."]}, "run_times": {"this_property": ["r²SCAN single point with electric field gradients (9 atoms, 4,032 k-points, spin-polarised): 3.6 min on 4 vCPUs (Intel Xeon).", "r²SCAN single point with electric field gradients on a coarser k-mesh as a check (9 atoms, 1,782 k-points, spin-polarised): 3.7 min on 4 vCPUs (Intel Xeon).", "r²SCAN single point (9 atoms, 833 k-points, spin-polarised): 72 s on 4 vCPUs (AMD EPYC).", "Together these used 34 vCPU-minutes."]}}